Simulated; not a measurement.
{"formula": "Y3Mn2Co7", "space_group": "R-3m", "property": "magnetocrystalline anisotropy and orbital moments", "method": {"name": "r²SCAN with spin–orbit coupling, in the projected form, by second variation, summed by tetrahedra, without the spins' canting", "program": "dft", "known_error": "On 20 ferromagnetic metals in our tests, given their measured structures and orders, it had the measured easy direction for 16 and the anisotropy constant within a factor of two for 10, but another order can reverse its sign. r²SCAN has no unique form for spins that can tilt. On 60 random magnets with small cells, in the DFT code but with smearing, older PAW data and coarser k-meshes, the spin–orbit part in its multicollinear form, which we trust less, differed from the projected form's by a median of 21%, and had the other sign for 6."}, "notes": ["The anisotropy field is 2K/M, the magnetic hardness is √(K/μ₀M²), and the bound on the energy product is for a coercivity as large as that field.", "The anisotropy is for 0 K, and includes the dipolar energy. We haven't tested the orbital moments against measurements.", "An element's sites are numbered as they come in the structure.", "The remaining notes are on the crystal's structure and ground state.", "r²SCAN puts the magnetic metals Cr, Fe and Co too low in energy beside many of their compounds, so one that has been made can seem unstable, most of all where that element is among its competing phases.", "r²SCAN can give a metal moments that are too large, or that the real one lacks, and can choose the wrong order."], "caution": "Some of these results are doubtful; see the notes after them.", "structure": {"cell": {"a": 5.138, "c": 23.871}, "sites": [["Y", "3a", 0, 0, 0], ["Y", "6c", 0, 0, 0.1406], ["Mn", "6c", 0, 0, 0.3326], ["Co", "3b", 0, 0, 0.5], ["Co", "18h", 0.1677, 0.8323, 0.2487]], "relaxed_in": "r²SCAN", "starting_structure": "a calculated one from the Alexandria database"}, "values": {"anisotropy_constant_MJ_per_m3": 0.41, "anisotropy_energy_meV_per_magnetic_atom": 0.051, "easy_axis": "c", "direction_is_clear_of_the_k_point_error": true, "anisotropy_field_T": 1.0, "magnetic_hardness_parameter": 0.73, "bound_on_the_energy_product_kJ_per_m3": 193, "spin_magnetisation_T": 0.98, "orbital_moments_μB": {"spins along c": {"Y1": -0.018, "Y2": -0.014, "Mn": 0.003, "Co1": 0.078, "Co2": 0.092}, "spins along a": {"Y1": -0.009, "Y2": -0.011, "Mn": 0.015, "Co1": 0.069, "Co2": 0.082}}}, "ground_state": {"method": "r²SCAN", "program": "dft", "energy_above_hull_meV_per_atom": 35, "magnetic_order": "ferromagnetic"}, "notes_on_the_results": {"notes": ["Spin–orbit coupling is added to the collinear state by second variation. In r²SCAN the spin moments within atomic spheres are Y1 −0.27, Y2 −0.29, Mn 3.39, Co1 1.75, Co2 1.62 μB. The magnetic atoms are taken to be those of Mn, Co1 and Co2.", "The easy axis is c. Spins at right angles to it, along a, cost 0.051 meV per magnetic atom more, so K = 0.41 MJ/m³, to within about 0.04 from the k-points and how they are summed.", "In meV per magnetic atom, the energy along a less that along c is made of +0.0267 from spin–orbit coupling in second variation with smearing, +0.0097 from removing the smearing and +0.0147 from the dipolar fields between the atoms (without a sample's shape). Half the change in each element's spin–orbit energy is Y +0.0096, Mn −0.0641, Co +0.0811. That splits what two elements cause together equally between them, and would add up to the first part if second order were exact.", "Orbital moments are means over a site's atoms, projected on orthogonalised (Löwdin) atomic orbitals, in second variation, and positive where parallel to the atom's spin.", "The elements' parts nearly cancel, so second variation may be far off a self-consistent result.", "The dipolar part is summed over the spin density of the run without spin–orbit coupling. It leaves out each atom's field on itself, taking an atom to be all the points that lie nearest to it. With touching spheres as the atoms, it would be +0.0151 meV per magnetic atom, in place of +0.0147.", "In its projected form, r²SCAN sees the spin density only along the direction that is being tested, so a tilt of the spins away from that direction has no exchange field. Symmetry lets the spins cant when they lie along some of these directions. The projected form leaves out the energy of that canting, which can exceed the whole anisotropy, and reverse its sign.", "The finest k-mesh has 2,048 points. The directions' energies are summed on it by tetrahedra, which have no smearing but converge more slowly with the k-mesh. The density, the spin and orbital moments and the elements' shares have a Gaussian smearing of 0.1 eV. The PAW data and the cutoff, of 561 eV, are the defaults of the DFT code."]}, "run_times": {"this_property": ["r²SCAN single point (12 atoms, 256 k-points, spin-polarised): 24 s on 4 vCPUs (Intel Xeon).", "NumPy and SciPy, dipolar sum over the spin density: 5 s on 4 vCPUs (Intel Xeon).", "r²SCAN single point with force-theorem magnetic anisotropy, continued from the converged state (12 atoms, 256 k-points, 2,048-point k-mesh for the non-self-consistent bands, spin-polarised): 4.5 min on 4 vCPUs (Intel Xeon).", "Together these used 20 vCPU-minutes."]}}